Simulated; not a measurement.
{"material": "amorphous Si₄₉La₂₉Sc₂₂ oxynitride with 12% N", "family": "silicate, aluminate and oxynitride glasses", "design": {"Al": 0, "Mg": 0, "Sr": 0, "La": 29, "Y": 0, "Sc": 22, "Ta": 0, "Ti": 0, "nitrogen": 12}, "nominal_atomic_percent": {"Si": 18.52, "La": 10.96, "Sc": 8.31, "O": 54.74, "N": 7.46}, "method": "A learned potential (a NEP fitted to r²SCAN) cooled 16 melts of about 400 atoms from 3770 K at 7 K/ps in LAMMPS. Anions were kept from pairing in the melts, and any percentage of N in the name is of the anions. The densities and neighbours are the potential's, at 300 K, over the 16 that stayed amorphous. The mean coordination counts the anions around a cation, which lie within 3.2 Å of La, 2.75 Å of Sc and 2.1 Å of Si, or 0.1 Å more for nitrogen. The neighbours are counted in the same way. The rest are means over small cells, which the potential quenched faster. r²SCAN in the DFT code relaxed the atoms without spin, in a cell whose volume the potential had set, and HSE06 was run on the result. A gap lies between a cell's highest filled and lowest empty levels at Γ, so tail and defect states count. The formation energy is from the elements' crystals and O₂ and N₂ molecules, with no correction. The quench is many orders of magnitude faster than any real melt's, and the glass has no hydrogen or pores, so a deposited film may be denser or lighter. This composition may crystallise, unmix or lose nitrogen when it is really melted.", "check_against_measurements": {"summary": "This method's density was compared with 56 measurements on bulk silicate, aluminate and oxynitride glasses, of which 23 were new after the potential's last refit. It was 4% low on average and 11% low at worst, in the only glass with Ta, and a change between two glasses was off by 3.7% (root mean square). Only one glass had Ti, and every one with nitrogen also had Mg, Sr, Sc, Y or La. The number density is the same quantity over the known mean mass, so it has the same errors. No deposited film was compared, and nor was any gap, formation energy or coordination number.", "properties": {"density": {"bar": "met", "least_change_taken_as_resolved": "8%"}, "number density": {"bar": "met", "least_change_taken_as_resolved": "8%"}}}, "density_g_per_cm3": {"mean": 4.108, "standard_error": 0.012}, "atoms_per_nm3": {"mean": 72.865, "standard_error": 0.208}, "mean_coordination": {"mean": 5.364, "standard_error": 0.012}, "formation_energy_ev_per_atom": {"mean": -3.111, "standard_error": 0.011}, "r2scan_gap_ev": {"mean": 3.81, "standard_error": 0.077}, "hse06_gap_ev": {"mean": 4.93, "standard_error": 0.08}, "each_glass_density_g_per_cm3": [4.143, 4.103, 4.202, 4.084, 4.098, 4.112, 4.109, 4.099, 4.081, 4.121, 4.146, 4.153, 4.138, 4.048, 4.094, 3.998], "neighbours": {"La": {"O": {"number": 6.612, "distance_angstrom": 2.584}, "N": {"number": 0.756, "distance_angstrom": 2.704}}, "Sc": {"O": {"number": 5.225, "distance_angstrom": 2.158}, "N": {"number": 0.533, "distance_angstrom": 2.246}}, "Si": {"O": {"number": 3.188, "distance_angstrom": 1.643}, "N": {"number": 0.814, "distance_angstrom": 1.711}}}, "small_cells": {"asked": 6, "relaxed": 6, "with_hse06": 6, "whose_relaxation_ended_early": 0, "with_crystalline_order": 0}, "run_times": ["a learned potential's quench at 7 K/ps in LAMMPS, 4 melts to a run, 4 runs (397 to 402 atoms): 2,576 to 5,337 s each on 4 vCPUs (AMD EPYC, Intel Xeon).", "a learned potential's quench of 6 small cells in LAMMPS (82 atoms): 273 s on 4 vCPUs (AMD EPYC).", "r²SCAN relaxation, 6 runs (77 to 82 atoms): 35 to 75 s each on 16 vCPUs (AMD EPYC).", "r²SCAN single point, 6 runs (77 to 82 atoms): 11 to 13 s each on 16 vCPUs (AMD EPYC, Intel Xeon).", "HSE06 single point, 6 runs (77 to 82 atoms): 21 to 33 s each on 16 vCPUs (AMD EPYC, Intel Xeon)."]}